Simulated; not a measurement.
{"formula": "K2Mg[B6O7(OH)6]2·4H2O", "space_group": "P-1", "property": "band gap under pressure", "method": {"name": "r²SCAN, from cells of slightly less and more volume with the shape and atoms relaxed, at 0 K", "program": "dft", "known_error": "In our tests of r²SCAN on nine mostly stiff crystals without moments, the gap's dE/d ln V was on average 1.0 eV from the measured one and its dE/dP 7 meV per GPa, though a soft crystal's error per GPa can be many times that."}, "notes": ["The remaining notes are on the crystal's structure and ground state.", "The gap in r²SCAN is typically 20 to 30% too narrow, by our tests."], "structure": {"cell": {"a": 7.487, "b": 7.769, "c": 10.8, "alpha": 108.05, "beta": 95.43, "gamma": 91.24}, "sites": [["K", "2i", 0.2635, 0.6334, 0.6017], ["Mg", "1a", 0, 0, 0], ["H", "2i", 0.0227, 0.3541, 0.0368], ["H", "2i", 0.1206, 0.0497, 0.6004], ["H", "2i", 0.1195, 0.3045, 0.2678], ["H", "2i", 0.1312, 0.9713, 0.7849], ["H", "2i", 0.1911, 0.2848, 0.7652], ["H", "2i", 0.2773, 0.4664, 0.862], ["H", "2i", 0.2796, 0.1889, 0.1058], ["H", "2i", 0.3051, 0.9679, 0.8745], ["H", "2i", 0.3893, 0.4291, 0.0594], ["H", "2i", 0.4004, 0.306, 0.6326], ["B", "2i", 0.1151, 0.5676, 0.296], ["B", "2i", 0.1331, 0.8963, 0.3557], ["B", "2i", 0.1685, 0.6993, 0.1183], ["B", "2i", 0.3342, 0.0153, 0.2065], ["B", "2i", 0.3625, 0.155, 0.4452], ["B", "2i", 0.4595, 0.7596, 0.0434], ["O", "2i", 0.0256, 0.7499, 0.0375], ["O", "2i", 0.0517, 0.0598, 0.6748], ["O", "2i", 0.0987, 0.4168, 0.336], ["O", "2i", 0.115, 0.5519, 0.1657], ["O", "2i", 0.133, 0.7309, 0.3908], ["O", "2i", 0.1801, 0.9202, 0.8543], ["O", "2i", 0.2063, 0.1142, 0.1436], ["O", "2i", 0.2265, 0.8656, 0.2319], ["O", "2i", 0.2309, 0.0415, 0.4611], ["O", "2i", 0.2741, 0.3869, 0.7725], ["O", "2i", 0.3242, 0.6389, 0.0442], ["O", "2i", 0.407, 0.299, 0.0365], ["O", "2i", 0.4237, 0.1345, 0.3268], ["O", "2i", 0.4415, 0.2967, 0.548], ["O", "2i", 0.4668, 0.936, 0.1176]], "relaxed_in": "r²SCAN", "starting_structure": "a calculated one from the Materials Project"}, "values": {"gap_slope_with_pressure_meV_per_GPa": 178, "gap_slope_with_log_volume_eV": -3.97, "least_direct_gap_slope_with_log_volume_eV": -3.97, "hydrostatic_bulk_modulus_GPa": 22.3}, "ground_state": {"method": "r²SCAN", "program": "dft", "energy_above_hull_meV_per_atom": 0, "band_gap_eV": 6.26, "magnetic_order": "none"}, "notes_on_the_results": {"notes": ["With 2% less and more volume (steps of 0.02 in ln V), and the shape and atoms relaxed, the pressure changes by +0.46 and −0.43 GPa, which is a bulk modulus of 22.3 GPa. Each 1% of volume changes a by 0.37%, b by 0.24% and c by 0.36%, and the angles too.", "The r²SCAN gap changes by +81 meV when squeezed and by −78 meV when stretched, so dE/d ln V is −3.97 eV and dE/dP is 177.9 meV per GPa.", "The gap stays direct, so the least direct gap has nearly the same slope."]}, "run_times": {"this_property": ["r²SCAN relaxation in a fixed cell, 11 runs (65 atoms, 72 k-points): from 43 s (4 steps) to 95 s (7 steps) on 16 vCPUs (AMD EPYC), summing to 13 min.", "r²SCAN single point with band energies, 3 runs (65 atoms, 18 k-points): from 22 s to 24 s (both of those: bands at 40 k-points) on 16 vCPUs (AMD EPYC), summing to 69 s.", "Together these used 3.9 vCPU-hours."]}}